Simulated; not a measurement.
{"film": "hydrogenated amorphous silicon carbonitride (SiCN:H) with 21% H", "guest": "Ca", "charge": "0", "method": "Plane-wave PAW DFT in our DFT code, at Γ, in fixed periodic cells with one added atom of the guest. Many starts were proposed by a learned potential, and r²SCAN found every structure here, with a cutoff of 330 eV, coarse grids and a held total spin. Energies are single points at those structures, with a free spin and the program's search for lower electronic states, in r²SCAN, r²SCAN+rVV10 and PBEsol at 570 eV, and in HSE06 and DD-PBE0 at 510 eV. (The cutoffs are smooth, and the program's warnings quote their upper ends, 10% higher.) Another method may prefer another site, spin or path than r²SCAN's. DD-PBE0 is PBE0 with 1/ε∞ of exact exchange, here 0.23. A full shell with a wide gap was tested for a magnetic state only in r²SCAN. There is no spin–orbit coupling, and no thermal or zero-point term. A cell's highest filled and lowest empty Kohn–Sham levels are given where they lie at the guest, shifted for its images, which can put them outside the gap.", "cells": "The film is modelled by 5 periodic cells, with no surface, which were chosen from 12 for a low energy and a wide gap. Each was built from chosen groups, with no dangling bond, by Wooten, Winer and Weaire's bond switching on our own rough springs, at a chosen 2.35 g/cm³, so its chemistry is assumed, and a deposited film has more defects. The learned potential PET-MAD-S 1.6 then relaxed each, with or without a brief anneal, and kept whichever of 60 or more local disturbances lowered it, and r²SCAN+rVV10 relaxed it to zero stress. This record uses 2 of them. Once relaxed, the first has one twofold N.", "check_against_measurements": "This film and charge haven't been checked. In the method's main check, which it missed, singly charged ions' barriers in SiO₂ and As₂Se₃ were about a quarter too low. Six looser comparisons were from 56% too low to 31% too high, and four disputed or doubtful measurements were missed by factors of 2 to 9.", "known_errors": "Cells' barriers scatter by a median 21% of their mean. A missed chain leaves a barrier too high, and a missed site too low. Searched twice as hard from another seed, 11 barriers under 2.8 eV moved by a mean of 7% (37% at worst). Higher ones are usually too high: 11 moved by a mean of 12% (39% at worst), mostly downwards. The RPA, at r²SCAN's structures, differed from 113 full shells' barriers by a mean of 4%, and VASP's r²SCAN from 14 barriers by 1%. In cells four times as large, 9 barriers at charge +1 moved by a mean of 1.4%, and 3 other saddles weren't found again. Real films have rarer and deeper traps, and other defects, than a few small cells do.", "film_alone": {"atoms_in_a_cell": {"Si": 46, "N": 32, "C": 26, "H": 28}, "density_g_per_cm3": 2.51, "r²SCAN_permittivity_at_Γ_as_a_median_of_three_cells": {"static": 7.48, "optical": 4.29}, "gap_at_Γ_eV": {"r²SCAN": 3.16, "r²SCAN+rVV10": 3.14, "PBEsol": 2.68, "HSE06": 3.91, "DD-PBE0": 4.5}, "flaws_summed_over_these_cells": {"N with 2 bonds": 1, "C with 5 bonds": 1, "Si with 5 bonds": 1, "N with 4 bonds": 1}}, "definitions": "A cell's barrier is the highest top on the lowest chain of hops found that takes the guest from its lowest site to a site at least 10 Å away, and counts from the lowest site. The search, in r²SCAN, pulled the guest from the low sites in many directions, ran elastic bands between some of them, converged the saddles that mattered, and relaxed to both sides of each. The other methods were run only at the first site and r²SCAN's one or two highest tops, so they can miss their own highest. It's that atom's own barrier, with no field and no other defect. The charge is the whole cell's, and the barrier has no correction for its images. The film's strain energy is that of its atoms as they stand, with the guest taken away, over the untouched film. Its lasting change compares the last site with the first, each emptied and relaxed. Two of the film's atoms count as bonded up to 0.33 Å over their covalent radii's sum, unless both are Si, Ge, B or P and they share two or more N, O or C neighbours. A bond is listed as broken or made only if their distance also changes by over 0.5 Å, and a metal's contacts with metals, Si or Ge aren't listed.", "this_charge's_mean_energy_over_the_stablest_at_mid-gap_eV": {"r²SCAN": 0.0, "HSE06": 0.0}, "methods_spread_percent_of_r²SCAN's": 13, "methods_agree_on_the_cells'_order": true, "rates": {"about": "log₁₀ of the rate a second of such a move, from each method's mean barrier, with an assumed prefactor of 10¹³ a second, no field, and the film and the charge unchanged. An error of 0.2 eV is 1.5 powers of ten at 400 °C.", "100 °C": {"r²SCAN": -30.2, "r²SCAN+rVV10": -29.8, "PBEsol": -24.5, "HSE06": -30.4, "DD-PBE0": -30.2, "r²SCAN's_slowest_and_fastest_cells": [-30.4, -29.9]}, "400 °C": {"r²SCAN": -11.0, "r²SCAN+rVV10": -10.7, "PBEsol": -7.8, "HSE06": -11.0, "DD-PBE0": -11.0, "r²SCAN's_slowest_and_fastest_cells": [-11.0, -10.8]}}, "by_cell": {"cell 1": {"search": "5 paths that a learned potential proposed, 928 pulls (174 of them drawing together atoms of the film that had lost a bond) and 17 bands met 208 sites and 75 converged saddles, in 31,720 force calls, of which the last 5,082 gained little or nothing.", "r²SCAN": {"lowest_site": {"film's_bonds_changed": {"broken": {"Si–C": 3, "Si–N": 7, "C–H": 1}, "made": {"Si–Si": 1, "Si–N": 6, "Si–C": 1, "C–H": 1}}, "neighbours_Å": "N 2.27, N 2.44, N 2.47, H 2.56, N 2.59, N 2.67, N 2.95", "cell's_moment_μB": 0, "highest_filled_level": {"over_the_film's_valence_edge_eV": 0.11, "share_on_the_guest": 0.0}, "film's_strain_energy_eV": 1.0, "atoms_within_3.6_Å_of_the_guest_xyz": "N -0.07 -0.63 -2.18; N -1.77 1.13 -1.24; N 2.45 0.03 -0.37; H -1.32 -1.94 -1.03; N -0.37 2.47 0.70; N 1.01 -2.47 0.01; Si 2.41 -1.45 0.31; N -0.62 -1.69 2.33; Si -1.29 0.35 -2.71; H -1.41 -2.03 1.79; Si -1.37 2.67 -0.70; H 1.21 0.33 2.90; Si 0.96 -2.50 1.89; C -2.17 -2.62 -1.03"}, "highest_top": {"distance_from_the_lowest_site_Å": 7.2, "film's_bonds_changed_since_then": {"broken": {"C–H": 1}, "made": {"Si–N": 1, "C–H": 1}}, "neighbours_Å": "H 1.97, N 2.28, N 2.28, N 2.59, N 2.94", "cell's_moment_μB": 0, "film's_strain_energy_eV": 0.99, "atoms_within_3.6_Å_of_the_guest_xyz": "H -0.31 1.62 1.07; N 2.23 -0.31 0.36; N -1.15 -1.92 -0.43; C -1.09 2.21 0.57; N -2.08 0.61 -1.42; Si 0.22 -2.29 -1.56; Si -1.99 -1.07 -1.70; Si 2.29 -1.38 -1.08; N -0.56 -1.15 -2.65; H 1.17 -2.30 1.46; H -1.68 1.21 -2.14; H 2.92 0.44 0.39; Si -2.69 1.36 -0.02; Si 2.05 -1.18 1.88; H 2.10 0.80 -2.20; C 0.95 -0.10 3.15; Si -0.17 3.34 -0.70; H 1.41 0.90 3.11; C 2.66 -0.12 -2.37; C -3.44 0.00 0.97"}, "hops": [{"top_eV": 0.85, "neighbours_at_the_top_Å": "N 2.23, N 2.24, N 2.64, N 2.65, Si 2.84, C 3.06", "next_site_eV": 0.62, "neighbours_there_Å": "N 2.28, H 2.29, N 2.32, H 2.34, N 3.01, N 3.03, N 3.06, C 3.08", "guest_moves_Å": 2.8, "film's_largest_move_Å": 0.5}, {"top_eV": 1.96, "neighbours_at_the_top_Å": "H 2.23, H 2.31, N 2.31, N 2.36, N 2.93, C 3.00, N 3.01, N 3.06", "next_site_eV": 1.29, "neighbours_there_Å": "H 2.18, H 2.24, N 2.36, N 2.51, C 2.79, N 2.83, N 2.91, N 3.02", "guest_moves_Å": 0.3, "film's_largest_move_Å": 1.3}, {"top_eV": 1.79, "neighbours_at_the_top_Å": "H 2.16, H 2.24, N 2.30, N 2.48, C 2.58, N 2.66", "next_site_eV": 1.43, "neighbours_there_Å": "N 2.27, N 2.47, H 2.48, H 2.52, N 2.53, C 2.61, C 2.72, N 3.07", "guest_moves_Å": 2.5, "film's_largest_move_Å": 0.4}, {"neighbours_at_the_top_Å": "H 1.97, N 2.28, N 2.28, N 2.59, N 2.94", "next_site_eV": 2.18, "neighbours_there_Å": "H 2.28, H 2.32, N 2.39, N 2.49, N 2.55, N 2.59, Si 2.83, Si 2.85", "guest_moves_Å": 3.7, "film's_largest_move_Å": 0.8}, {"top_eV": 2.42, "neighbours_at_the_top_Å": "H 2.27, N 2.28, N 2.33, N 2.51, N 2.96", "next_site_eV": 2.34, "neighbours_there_Å": "N 2.30, N 2.31, H 2.36, N 2.46, N 2.64", "guest_moves_Å": 1.5, "film's_largest_move_Å": 0.4}], "film's_bonds_changed_at_the_end": {"broken": {"C–H": 1}, "made": {"Si–N": 1, "C–H": 1}}, "lasting_change_in_the_film_eV": -1.11}}, "cell 2": {"search": "10 paths that a learned potential proposed, 279 pulls (17 of them drawing together atoms of the film that had lost a bond) and 10 bands met 116 sites and 47 converged saddles, in 12,499 force calls, of which the last 7,327 gained little or nothing.", "r²SCAN": {"lowest_site": {"film's_bonds_changed": {"broken": {"Si–N": 2, "Si–C": 1, "C–H": 1}, "made": {"Si–H": 1, "Si–C": 1}}, "neighbours_Å": "N 2.37, N 2.44, H 2.45, H 2.47, H 2.48, N 2.50, N 2.63", "guest's_Bader_charge_e": 1.57, "cell's_moment_μB": 0, "film's_strain_energy_eV": 3.31, "atoms_within_3.6_Å_of_the_guest_xyz": "N 0.62 -2.20 0.62; N -1.35 -1.80 -0.94; H 0.75 -0.32 2.31; H 2.42 0.21 -0.45; H 0.24 1.76 -1.74; N 2.13 -0.35 -1.25; N -1.87 1.85 -0.12; N 1.21 1.95 -1.48; H -1.74 2.09 0.87; Si 0.98 -1.84 2.18; Si -1.07 -1.22 -2.57; N -0.86 0.49 -3.00; Si -0.53 -3.12 -0.13; Si 2.14 0.85 -2.53"}, "highest_top": {"distance_from_the_lowest_site_Å": 7.7, "film's_bonds_changed_since_then": {"broken": {"Si–C": 1}, "made": {"Si–N": 1}}, "neighbours_Å": "H 2.02, H 2.07, N 2.27, N 2.34, N 2.47, N 3.06, Si 3.18", "guest's_Bader_charge_e": 1.45, "cell's_moment_μB": 0, "lowest_empty_level": {"over_the_film's_valence_edge_eV": 2.47, "share_on_the_guest": 0.17}, "film's_strain_energy_eV": 3.21, "atoms_within_3.6_Å_of_the_guest_xyz": "H 0.35 0.70 1.87; H -0.08 1.97 -0.64; N 0.06 -0.18 -2.26; N 0.92 -2.13 0.30; N -1.50 -1.28 1.48; Si -0.30 -0.42 2.59; Si -0.04 1.61 -2.11; H -1.61 2.19 0.33; Si -0.77 -2.64 0.48; N 2.77 -0.77 -1.06; C 2.63 -0.26 1.72; Si 1.93 -0.22 -2.49; Si 3.16 0.33 0.17; Si -0.36 -1.91 -2.56; Si 1.82 -1.92 1.83; N 1.68 1.66 -2.27; Si 2.08 -2.41 -1.00; C -1.32 -2.88 -1.27"}, "hops": [{"top_eV": 1.26, "neighbours_at_the_top_Å": "H 2.16, H 2.34, N 2.42, H 2.50, N 2.50, N 2.52", "next_site_eV": 0.98, "neighbours_there_Å": "H 2.07, H 2.31, N 2.40, H 2.50, N 2.52, N 2.56, N 2.73", "guest_moves_Å": 0.5, "film's_largest_move_Å": 1.3}, {"top_eV": 1.48, "neighbours_at_the_top_Å": "H 1.99, N 2.31, N 2.34, C 2.86", "next_site_eV": 1.0, "neighbours_there_Å": "H 2.08, N 2.53, N 2.54, C 2.55, N 2.66, N 2.80", "guest_moves_Å": 1.9, "film's_largest_move_Å": 1.1}, {"top_eV": 1.75, "neighbours_at_the_top_Å": "H 2.35, N 2.42, C 2.95", "next_site_eV": 0.6, "neighbours_there_Å": "N 2.48, C 2.48, N 2.57, Si 2.81, N 2.83, C 3.06", "guest_moves_Å": 4.6, "film's_largest_move_Å": 0.7, "lesser_sites_passed": 1}, {"top_eV": 2.12, "neighbours_at_the_top_Å": "N 2.24, H 2.30, H 2.40, C 2.57", "next_site_eV": 1.54, "neighbours_there_Å": "H 2.33, N 2.34, H 2.36, H 2.39, H 2.55, N 2.69, N 2.88, Si 2.93", "guest_moves_Å": 4.3, "film's_largest_move_Å": 0.5, "lesser_sites_passed": 1}, {"top_eV": 3.18, "neighbours_at_the_top_Å": "H 2.02, H 2.07, N 2.27, N 2.34, N 2.47, N 3.06, Si 3.18", "next_site_eV": 0.81, "neighbours_there_Å": "H 2.23, N 2.35, H 2.36, N 2.39, H 2.53, H 2.56, C 2.88", "guest_moves_Å": 4.3, "film's_largest_move_Å": 1.0, "lesser_sites_passed": 1}], "film's_bonds_changed_at_the_end": {"broken": {"Si–N": 1, "Si–C": 1}, "made": {"Si–N": 1}}, "lasting_change_in_the_film_eV": -0.69}}}, "doubts": ["Some of these results are doubtful; see the notes after them."], "notes_on_the_results": {"doubts": ["At the lowest site in cell 1, the guest binds to or undoes a flaw of the cell's own (C with 5 bonds, N with 2 bonds), which may hold some of the charge, and may be rarer in a real film.", "At the lowest site in cell 2, the guest binds to or undoes a flaw of the cell's own (N with 4 bonds), which may hold some of the charge, and may be rarer in a real film."]}, "run_times": ["further relaxations at one charge, in r²SCAN at the searches' cutoff, in our DFT code, 2 runs (133 atoms): 593 to 980 s each on 8 vCPUs (AMD EPYC, Intel Xeon).", "a stretch of the search for hops, in r²SCAN at the searches' cutoff, in our DFT code, 10 runs (133 atoms): 342 to 7,677 s each on 16 vCPUs (AMD EPYC, AMD EPYC 9755, Intel Xeon, Intel Xeon 6975P-C).", "searches for saddles and their ends with a learned potential, and not DFT, 4 runs (133 atoms): 375 to 526 s each on one shared H100.", "saddles from proposed paths, in r²SCAN at the searches' cutoff, in our DFT code, 2 runs (133 atoms): 3,483 to 12,644 s each on 8 vCPUs (Intel Xeon).", "a stretch of the search for hops, in r²SCAN at the searches' cutoff, in our DFT code (133 atoms): 161 s on one H100.", "single points in r²SCAN, with the search for lower states, in our DFT code, 8 runs (132 to 133 atoms): 147 to 1,049 s each on 8 vCPUs (AMD EPYC 9755).", "single points in r²SCAN, then r²SCAN+rVV10, then PBEsol, with the search for lower states, in our DFT code, 4 runs (133 atoms): 71 to 93 s each on 8 vCPUs (AMD EPYC 9755).", "single points in HSE06, then DD-PBE0, with the search for lower states, in our DFT code, 4 runs (133 atoms): 14 to 18 s each on one H100.", "relaxations of the film with the guest taken out, in r²SCAN at the searches' cutoff, in our DFT code, 2 runs (132 atoms): 184 to 294 s each on 4 vCPUs (AMD EPYC 9755).", "bands that could complete a lower chain, in r²SCAN at the searches' cutoff, in our DFT code (133 atoms): 37 s on one H100."]}